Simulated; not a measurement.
{"formula": "HfPt6Ag", "space_group": "P4/mmm", "property": "relaxed structure and formation energy", "method": {"name": "r²SCAN", "program": "our DFT code", "known_error": "On alloys and other crystals with few anions or none in our tests, it missed measured formation enthalpies by 0.05 eV per atom and volumes by 1.5% on average. Its competing phases and elements may have used any of our builds. Put on one zero, their energies agreed within 0.13 meV per atom in nine of ten, but about one magnetic run in fifty ended in another state."}, "notes": ["A learned potential took the relaxation's first steps, and DFT finished it. No distortion of lower symmetry was looked for, except any that an order of spins or orbitals brings, so the crystal may be unstable against one.", "The values with spin–orbit coupling rest on a further run, with no atom moved. All the others leave it out. In our tests on six compounds, our DFT code and VASP differed by 0.01 eV per atom on average in the coupling's effect on the formation energy.", "The hull is built from a list of measured and predicted phases of these elements, in the same method. Most of those were relaxed by a learned potential and then loosely by DFT, which in a few left the potential's cell as it was.", "In our tests the cohesive energies of 22 transition metals missed by 0.4 eV per atom on average, and a compound carries its elements' errors in proportion.", "The states at the Fermi level are averaged over about 0.1 eV.", "A label such as Pt1 counts that element's sites, in the structure's order.", "The formation energy is relative to hcp Hf, fcc Pt and fcc Ag.", "Our list of phases has no other structure of this formula, so none was compared."], "values": {"formation_energy_eV_per_atom": -0.602, "energy_above_hull_meV_per_atom": 16, "cohesive_energy_eV_per_atom": 6.02, "band_gap_eV": 0.0, "states_at_fermi_level_per_eV_per_atom": 0.88, "unenhanced_sommerfeld_coefficient_mJ_per_K2_per_mol_of_atoms": 2.07, "density_g_per_cm3": 19.07, "volume_Å3_per_atom": 15.86, "magnetic_order": "none", "formation_energy_with_spin_orbit_eV_per_atom": -0.575, "band_gap_with_spin_orbit_eV": 0.0, "states_at_fermi_level_with_spin_orbit_per_eV_per_atom": 0.88, "dimensions_of_bonding": 3, "is_polar": false, "nearest_neighbours_Å": {"Hf–Pt": 2.8, "Pt–Pt": 2.8, "Pt–Ag": 2.82}, "neighbours": {"Hf": "12 Pt (8 at 2.80 and 4 at 2.82 Å) [cuboctahedron]", "Pt1": "8 Pt at 2.80 Å and 4 Hf at 2.82 Å [cuboctahedron]", "Pt2": "4 Ag at 2.82 Å and 8 Pt at 2.84 Å [cuboctahedron]", "Pt3": "2 Hf at 2.80 Å, 8 Pt (2 at 2.80, 4 at 2.82 and 2 at 2.84 Å) and 2 Ag at 2.84 Å [cuboctahedron]", "Ag": "12 Pt (4 at 2.82 and 8 at 2.84 Å) [cuboctahedron]"}, "shortest_distances_of_other_pairs_Å": {"Hf–Hf": 3.99, "Ag–Ag": 3.99, "Hf–Ag": 3.99}, "lowest_mixture_of_other_formulas": [{"formula": "HfPt8", "space_group": "I4/mmm", "share_of_atoms": 0.45, "formation_energy_eV_per_atom": -0.561, "structure_is_by_analogy": true}, {"formula": "HfPt3", "space_group": "P6_3/mmc", "share_of_atoms": 0.3, "formation_energy_eV_per_atom": -1.15, "structure_is_from": "the Materials Project"}, {"formula": "PtAg", "space_group": "R-3m", "share_of_atoms": 0.25, "formation_energy_eV_per_atom": -0.082, "structure_is_from": "the Materials Project"}], "energy_above_that_mixture_meV_per_atom": 16}, "structure": {"cell": {"a": 3.987, "c": 7.983}, "sites": [["Hf", "1a", 0, 0, 0], ["Pt", "1c", 0.5, 0.5, 0], ["Pt", "1d", 0.5, 0.5, 0.5], ["Pt", "4i", 0, 0.5, 0.2465], ["Ag", "1b", 0, 0, 0.5]], "relaxed_in": "r²SCAN", "before_relaxation": {"source": "a calculated one from the Alexandria database", "space_group": "P4/mmm", "cell": {"a": 4.025, "c": 8.005}, "sites": [["Hf", "1a", 0, 0, 0], ["Pt", "1c", 0.5, 0.5, 0], ["Pt", "1d", 0.5, 0.5, 0.5], ["Pt", "4i", 0, 0.5, 0.2459], ["Ag", "1b", 0, 0, 0.5]]}}, "notes_on_the_results": {"notes": ["The relaxed crystal is itself among the listed phases, one from Alexandria.", "No lower state came from starting with parallel or opposed spins."]}, "run_times": {"relaxation_and_ground_state": ["The learned potential PET-MAD, first guess at the structure, which DFT may not use (8 atoms): 24 s on 4 vCPUs (Intel Xeon).", "Our DFT code, r²SCAN single point, 17 runs (8 atoms): from 10 s (64 k-points, spin-polarised) to 25 s (294 k-points, spin-polarised, light settings) on 4 vCPUs (Intel Xeon), summing to 4.6 min.", "Our DFT code, r²SCAN single point (16 atoms, 196 k-points, spin-polarised, light settings): 16 s on 16 vCPUs (Intel Xeon).", "Our DFT code, r²SCAN relaxation (8 atoms, 294 k-points, 4 steps): 16 s on 4 vCPUs (Intel Xeon).", "Our DFT code, r²SCAN relaxation (8 atoms, 648 k-points, 4 steps): 21 s on 16 vCPUs (Intel Xeon).", "Our DFT code, r²SCAN single point with band energies (8 atoms, 384 k-points, bands at 178 k-points): 18 s on 4 vCPUs (Intel Xeon).", "Our DFT code, r²SCAN single point with density of states (8 atoms, 144 k-points, 1,152-point k-mesh for the density of states): 15 s on 4 vCPUs (Intel Xeon).", "Our DFT code, r²SCAN+SOC single point with density of states (8 atoms, 144 k-points, 1,152-point k-mesh for the density of states): 28 s on 16 vCPUs (Intel Xeon).", "Together these used 41 vCPU-minutes."]}}